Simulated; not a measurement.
{"formula": "Ti2Rh6B", "space_group": "Fm-3m", "property": "Raman spectrum", "method": {"name": "harmonic modes at Γ, from force constants by perturbation theory in r²SCAN", "program": "The DFT code, with our own scripts for the modes and their symmetries", "known_error": "In our tests on 8 metals, half of 23 measured Raman lines were met within 2.1%, but three were 13 to 15% off."}, "notes": ["Only a few kinds of bond are examined in naming a mode's motion, so it may also stretch others.", "The lines' areas aren't calculated.", "The k-points can move a metal's low modes far: in our tests a denser mesh raised one by half in one metal, and made a large imaginary one real in another."], "caution": "Some of these results are doubtful; see the notes after them.", "structure": {"cell": {"a": 7.835}, "sites": [["Ti", "8c", 0.25, 0.25, 0.25], ["Rh", "24e", 0.2582, 0, 0], ["B", "4a", 0, 0, 0]], "relaxed_in": "r²SCAN", "starting_structure": "a calculated one from the Materials Project"}, "values": {"lines_allowed_by_symmetry": 4, "strongest_line_cm-1": null, "strongest_line_percent_of_area": null, "strongest_line_efficiency_1e-9_per_cm_per_sr": null, "total_efficiency_1e-9_per_cm_per_sr": null, "lines": [{"frequency_cm-1": 143, "symmetry": "T2g", "kinetic_energy_and_motion": "Ti 88%"}, {"frequency_cm-1": 194, "symmetry": "T2g", "kinetic_energy_and_motion": "Rh 88%; bends Rh₆B groups"}, {"frequency_cm-1": 220, "symmetry": "Eg", "kinetic_energy_and_motion": "Rh 100%; stretches Rh–B antisymmetrically"}, {"frequency_cm-1": 308, "symmetry": "A1g", "kinetic_energy_and_motion": "Rh 100%; stretches Rh–B symmetrically"}], "optical_modes_by_where_symmetry_allows_them": {"Raman": "A1g + Eg + 2T2g", "infrared": "3T1u", "neither Raman nor infrared": "T1g + T2u"}}, "ground_state": {"method": "r²SCAN", "program": "dft", "energy_above_hull_meV_per_atom": 0, "magnetic_order": "none"}, "notes_on_the_results": {"notes": ["In r²SCAN the crystal has no gap, so any laser would be in resonance.", "A separate calculation of its harmonic spectrum, by frozen waves, found no imaginary mode at its own wavevectors."]}, "run_times": {"this_property": ["r²SCAN DFPT Γ-point phonons with their ground state (9 atoms, 9×9×9 k-mesh): 6.7 min on 16 vCPUs (AMD EPYC)."]}}